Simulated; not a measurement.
{"formula": "Cs6AuH3F2", "space_group": "C2/m", "property": "orbital make-up of the electronic states", "method": {"name": "r²SCAN+rVV10, with Löwdin's projections of the states", "program": "our DFT code", "known_error": "In our tests on 61 crystals, our DFT code and VASP agreed within 0.05 eV on a centre and 1 point on a share nine times in ten, but another choice of orbitals often changes a share by 10 to 60% of itself, and typically moves a centre by 0.1 eV, or by 0.3 for an early metal's d and 0.7 for a metal's p."}, "notes": ["Our DFT code projects the states on free atoms' orbitals, made orthogonal by Löwdin's method, and our own script averages over energy, so counts and shares are approximate.", "A shell's centre is the mean energy of the middle 80% of its filled states, over all its element's atoms, and its marks are the means around their 10% and 90% points. Its count includes its share of the bonds, so a formally empty shell has one too.", "What a shell has below the lowest energy that is counted, as in the 2s bands of N, O and F, is left out, so its count can be short.", "Energies are from the valence-band top, and states are counted down to −12 eV, or −17 for Cs 5p. A shell may have gaps between its marks, so its centre is a mean and needn't be a level. Weight in a distant band can pull a mark far out, and the centre too.", "The shares of the highest filled and the lowest empty state are means over any states that are degenerate with them. Those within 0.3 eV can differ, since a flatter band nearby can outweigh that state.", "The empty d shell of Cs isn't projected on, so the other atoms' shares take in part of that weight.", "These states are calculated without spin–orbit coupling, which would split Au 5d and Cs 5p.", "The remaining notes are on the crystal's structure and ground state.", "In our tests on compounds of Rh, Ir, Pd, Pt or Au with oxygen or a halogen, the gap in r²SCAN+rVV10 was typically 30 to 50% narrower than HSE06's, which may itself be too wide."], "values": {"filled_shells": {"Cs 5p": {"electrons_per_atom": 6.0, "centre_eV": -8.28, "lower_mark_eV": -8.7, "upper_mark_eV": -7.9}, "Au 5d": {"electrons_per_atom": 9.9, "centre_eV": -2.26, "lower_mark_eV": -2.4, "upper_mark_eV": -2.2}, "H 1s": {"electrons_per_atom": 1.6, "centre_eV": -0.37, "lower_mark_eV": -1.2, "upper_mark_eV": -0.2}, "F 2p": {"electrons_per_atom": 5.8, "centre_eV": -3.23, "lower_mark_eV": -3.4, "upper_mark_eV": -3.2}}, "shares_within_0.3_eV_of_the_valence_band_top_percent": {"H 1s": 75, "the rest": 25}, "shares_within_0.3_eV_of_the_conduction_band_bottom_percent": {"H 1s": 2, "F 2p": 1, "the rest": 98}, "shares_of_the_highest_filled_state_percent": {"H 1s": 57, "the rest": 43}, "shares_of_the_lowest_empty_state_percent": {"H 1s": 1, "F 2p": 1, "the rest": 98}}, "structure": {"cell": {"a": 19.455, "b": 4.409, "c": 9.063, "beta": 103.06}, "sites": [["Cs", "4i", 0.1699, 0, 0.573], ["Cs", "4i", 0.1777, 0, 0.1077], ["Cs", "4i", 0.5088, 0, 0.2873], ["Au", "2a", 0, 0, 0], ["H", "2c", 0, 0, 0.5], ["H", "4i", 0.3374, 0, 0.173], ["F", "4i", 0.3276, 0, 0.6556]], "relaxed_in": "r²SCAN+rVV10", "starting_structure": "a calculated one from the Alexandria database"}, "ground_state": {"method": "r²SCAN+rVV10", "program": "our DFT code", "energy_above_hull_meV_per_atom": 54, "magnetic_order": "none"}, "notes_on_the_results": {"notes": ["The highest energy at which Cs 5p holds most of the states is −7.83 eV, and the next band begins 4.45 eV above that.", "The rest of the states lies in shells that aren't named, such as most elements' outer s, or in no orbital, as between the atoms. At the conduction-band bottom and highest filled state it is so large that the named shells are a poor description. Most metals' empty p shells aren't projected on, so their neighbours' counts and shares take in part of that weight."]}, "run_times": {"this_property": ["Our DFT code, r²SCAN+rVV10 single point with density of states (12 atoms, 108 k-points, 1,183-point k-mesh for the density of states): 89 s on 16 vCPUs (Intel Xeon)."]}}